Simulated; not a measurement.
{"formula": "CuInSeS", "space_group": "I2_12_12_1", "property": "surface energy and band edges", "of": {"face": "(1 1 0)", "terminations": ["S, with CuIn at 0.09 Å beneath it as cut", "Se, with CuIn at 0.14 Å beneath it as cut"]}, "method": {"name": "r²SCAN on a slab, with HSE06 for the band edges that are marked so", "program": "dft", "known_error": "In our tests on ten faces, ionisation energies were on average 0.4 eV off in HSE06 and 0.8 in r²SCAN, and up to 1.1 and 1.7 too low (MgO), and seven faces' affinities 0.3 and 0.4 eV off on average, and up to 0.9 and 1.2; the surface energy is untested."}, "notes": ["Those differ slightly, which adds to the error of any difference between the runs, and can by itself fail a check.", "The cut breaks 2.2 Cu–S (2.29 Å), 2.2 Cu–Se (2.45 Å), 2.2 In–S (2.52 Å) and 2.2 In–Se (2.60 Å) bonds per nm², for the two new faces together.", "The slab's two sides differ, so its energy and stress are their means, and any pair of numbers is in the order of the terminations.", "The slab is bare and stoichiometric. A learned potential (PET-OMat) chose its cut and starting positions, from which r²SCAN relaxed it, with its middle held. A reconstruction may have been missed.", "The remaining notes are on the crystal's structure and ground state.", "r²SCAN puts Cu's and Ag's filled d levels too high, so such a compound's gap is typically 0.6 to 1.1 eV too narrow, and can close."], "structure": {"cell": {"a": 5.654, "b": 5.663, "c": 11.411}, "sites": [["Cu", "4c", 0, 0.25, 0.1399], ["In", "4c", 0, 0.25, 0.6274], ["Se", "4b", 0.25, 0.464, 0], ["S", "4a", 0.2276, 0, 0.25]], "relaxed_in": "r²SCAN", "starting_structure": "a calculated one from the Materials Project", "slab": {"atoms": 40, "thickness_A": 20.0, "surface_cell": {"a": 6.97, "b": 6.97, "gamma": 109.9}}}, "values": {"mean_surface_energy_J_per_m2": 0.46, "ionisation_energy_eV": [5.08, 5.07], "electron_affinity_eV": [4.88, 4.87], "ionisation_energy_hse06_eV": [5.69, 5.68], "electron_affinity_hse06_eV": [4.7, 4.7], "mean_tensile_surface_stress_averaged_over_directions_N_per_m": 0.1, "outer_atoms_move_out_from_slab_middle_A": [{"S": -0.07}, {"Se": 0.02}]}, "ground_state": {"method": "r²SCAN", "program": "dft", "energy_above_hull_meV_per_atom": 5, "magnetic_order": "none"}, "run_times": {"this_property": ["The learned potential PET-OMat, first guess at the structure, which DFT may not use (8 atoms): 7 s on 4 vCPUs (AMD EPYC).", "The learned potential PET-OMat, screening and relaxations of candidate slabs, 3 runs (at most 128 atoms): from 45 s (1 face) to 5.1 min (14 faces) on 16 vCPUs (AMD EPYC), summing to 7.2 min.", "r²SCAN single point, 11 runs: from 35 s (24 atoms, 25 k-points, cell with vacuum) to 2.2 min (40 atoms, 64 k-points, cell with vacuum) on 16 vCPUs (AMD EPYC), summing to 9.3 min.", "r²SCAN single point, 6 runs: from 17 s (8 atoms, 175 k-points) to 50 s (24 atoms, 9 k-points, cell with vacuum) on 4 vCPUs (AMD EPYC), summing to 3.1 min.", "r²SCAN relaxation in a fixed cell, 6 runs (16 k-points, cell with vacuum, 5 steps): from 40 s (24 atoms) to 78 s (40 atoms) on 16 vCPUs (AMD EPYC), summing to 5.0 min.", "r²SCAN single point with band energies, 3 runs (25 k-points, cell with vacuum): from 98 s (32 atoms, bands at 29 k-points) to 1.9 min (40 atoms, bands at 20 k-points) on 16 vCPUs (AMD EPYC), summing to 5.2 min.", "r²SCAN single point with band energies, 2 runs (8 atoms, bands at 1 k-point): 12 s (75 k-points) and 12 s (5×5×5 k-mesh) on 4 vCPUs (AMD EPYC).", "HSE06 single point (8 atoms, 75 k-points): 17 s on 16 vCPUs (AMD EPYC).", "HSE06 single point, 4 runs: from 43 s (8 atoms, 75 k-points) to 14 min (24 atoms, 9 k-points, cell with vacuum) on 16 vCPUs (AMD EPYC), summing to 33 min.", "HSE06 single point with band energies (8 atoms, 75 k-points, bands at 4 k-points): 36 s on 16 vCPUs (AMD EPYC).", "Together these used 17 vCPU-hours.", "These runs were for 3 cuts of its faces together."]}}